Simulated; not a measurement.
{"formula": "VFe2AlB4", "space_group": "Pmmm", "property": "magnetocrystalline anisotropy and orbital moments", "method": {"name": "r²SCAN with spin–orbit coupling, in the projected form, by second variation, summed by tetrahedra", "program": "dft", "known_error": "On 20 ferromagnetic metals in our tests, given their measured structures and orders, it had the measured easy direction for 16 and the anisotropy constant within a factor of two for 10, but another order can reverse its sign. r²SCAN has no unique form for spins that can tilt. On 60 random magnets with small cells, in the DFT code but with smearing, older PAW data and coarser k-meshes, the spin–orbit part in its multicollinear form, which we trust less, differed from the projected form's by a median of 21%, and had the other sign for 6. In the projected form, second variation came within 10% of self-consistent runs for 56 of the 58 of those that had both."}, "notes": ["The anisotropy is for 0 K, and includes the dipolar energy. We haven't tested the orbital moments against measurements.", "The remaining notes are on the crystal's structure and ground state.", "r²SCAN puts the magnetic metals Cr, Fe and Co too low in energy beside many of their compounds, so one that has been made can seem unstable, most of all where that element is among its competing phases.", "r²SCAN can give a metal moments that are too large, or that the real one lacks, and can choose the wrong order."], "structure": {"cell": {"a": 2.929, "b": 2.929, "c": 8.005}, "sites": [["V", "1a", 0, 0, 0], ["Fe", "2r", 0, 0.5, 0.2996], ["Al", "1d", 0.5, 0, 0.5], ["B", "2s", 0.5, 0, 0.2232], ["B", "2t", 0.5, 0.5, 0.1088]], "relaxed_in": "r²SCAN", "starting_structure": "a calculated one, made by putting other elements into a structure from the Materials Project or the Crystallography Open Database and relaxing it with the learned potential PET-OMat"}, "values": {"anisotropy_constant_MJ_per_m3": 0.18, "anisotropy_energy_meV_per_magnetic_atom": 0.039, "easy_axis": "c", "hard_axis": "a", "direction_is_clear_of_the_k_point_error": true, "orbital_moments_μB": {"spins along c": {"Fe": 0.011}, "spins along b": {"Fe": 0.015}}}, "ground_state": {"method": "r²SCAN", "program": "dft", "energy_above_hull_meV_per_atom": 3, "magnetic_order": "antiferromagnetic"}, "notes_on_the_results": {"notes": ["In the calculated order, spins are parallel out to 4.34 Å, and opposed in all of the Fe–Fe pairs at 4.80 Å and in none at 5.24 Å. The real crystal's pattern can be another.", "Spin–orbit coupling is added to the collinear state by second variation. In r²SCAN the spin moments within atomic spheres are Fe ±1.53 μB.", "The easiest direction is c. Spins along b cost 0.0394 meV per magnetic atom more, and along a, the hardest, 0.1151. The barrier between the first two is K = 0.184 MJ/m³, to within about 0.017 from the k-points and how they are summed.", "In meV per magnetic atom, the energy along b less that along c is made of +0.069 from spin–orbit coupling in second variation with smearing, +0.002 from removing the smearing and −0.031 from the dipolar fields between the atoms (without a sample's shape). Half the change in each element's spin–orbit energy is V −0.005, Fe +0.072, Al +0.000, B +0.000. That splits what two elements cause together equally between them, and would add up to the first part if second order were exact.", "Orbital moments are means over a site's atoms, projected on orthogonalised (Löwdin) atomic orbitals, in second variation, and positive where parallel to the atom's spin.", "The dipolar part is summed over the spin density of the run without spin–orbit coupling. It leaves out each atom's field on itself, taking an atom to be all the points that lie nearest to it.", "In its projected form, r²SCAN sees the spin density only along the direction that is being tested, so a tilt of the spins away from that direction has no exchange field.", "The finest k-mesh has 2,912 points. The directions' energies are summed on it by tetrahedra, which have no smearing but converge more slowly with the k-mesh. The density, the spin and orbital moments and the elements' shares have a Gaussian smearing of 0.1 eV. The PAW data and the cutoff, of 561 eV, are the defaults of the DFT code."]}, "run_times": {"this_property": ["r²SCAN single point (16 atoms, 364 k-points, spin-polarised): 30 s on 4 vCPUs (Intel Xeon).", "NumPy and SciPy, dipolar sum over the spin density: 7 s on 4 vCPUs (Intel Xeon).", "r²SCAN single point with force-theorem magnetic anisotropy, continued from the converged state (16 atoms, 364 k-points, 2,912-point k-mesh for the non-self-consistent bands, spin-polarised): 5.9 min on 4 vCPUs (Intel Xeon).", "Together these used 26 vCPU-minutes."]}}